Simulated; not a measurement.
{"formula": "Na5PaO5", "space_group": "C2/m", "property": "effective masses", "method": {"name": "r²SCAN without spin–orbit coupling or phonons, as the bare bands' conductivity masses, averaged over each edge's carriers at 300 K", "program": "The DFT code and BoltzTraP2 26.3.1"}, "notes": ["A carrier's mass is the harmonic mean over directions.", "The distance to the next band is the least at one k-point, among the states within 0.1 eV of the edge.", "In reality an actinide's 5f bands are much changed by spin–orbit coupling and by correlation, which are left out, so the figures for any edge that is made of them are only a rough guide.", "Coordinates of k are in the reciprocal axes of the conventional cell.", "The remaining notes are on the crystal's structure and ground state.", "Few compounds of Pa have been made, so a missing competing phase is likelier than usual.", "Where empty 5f levels set the gap, that in r²SCAN can be far narrower than a hybrid functional's, and we haven't tested it against measurement.", "With spin–orbit coupling a gap in r²SCAN is usually too narrow, so it needn't be nearer the real one than the gap without."], "caution": "Some of these results are doubtful; see the notes after them.", "values": {"electron_mass_mₑ": 0.71, "electron_masses_by_direction_mₑ": {"along c": 0.64, "along b": 0.69, "normal to the bc plane": 0.83}, "electron_density_of_states_mass_mₑ": 0.7, "effective_density_of_conduction_states_at_300_K_per_cm3": 1.5e+19, "conduction_bottom_at": "Γ", "distance_to_the_next_conduction_band_eV": 0.84, "hole_mass_mₑ": 3.1, "hole_masses_by_direction_mₑ": {"at 7° from the normal to the ab plane": 1.8, "at 7° from a": 3.8, "along b": 7.9}, "hole_density_of_states_mass_mₑ": 4.0, "effective_density_of_valence_states_at_300_K_per_cm3": 2e+20, "valence_top_at": "zone-boundary point k = (1, 0, −0.5)", "distance_to_the_next_valence_band_eV": 0.07}, "structure": {"cell": {"a": 11.064, "b": 4.599, "c": 6.623, "beta": 108.7}, "sites": [["Na", "2a", 0, 0, 0], ["Na", "4i", 0.296, 0, 0.1643], ["Na", "4i", 0.3179, 0, 0.6441], ["Pa", "2c", 0, 0, 0.5], ["O", "2d", 0, 0.5, 0.5], ["O", "4i", 0.1395, 0, 0.3358], ["O", "4i", 0.1504, 0, 0.8059]], "relaxed_in": "r²SCAN", "starting_structure": "a calculated one from the Alexandria database"}, "ground_state": {"method": "r²SCAN", "program": "dft", "energy_above_hull_meV_per_atom": 0, "magnetic_order": "none"}, "notes_on_the_results": {"on_the_method": {"known_error": "We have no test on bands as narrow as its holes', whose masses depend strongly on the functional, and whose real carriers often hop as small polarons."}}, "run_times": {"this_property": ["r²SCAN single point with band energies (11 atoms, 60 k-points, bands at 102 k-points): 15 s on 4 vCPUs (Intel Xeon).", "r²SCAN single point with band energies, 4 runs (11 atoms, 60 k-points): from 5 s (bands at 291 k-points) to 6 s (bands at 320 k-points) on 16 vCPUs (AMD EPYC), summing to 21 s.", "BoltzTraP2, band interpolation and Boltzmann transport (11 atoms, 4 bands, 622 irreducible k-points): 8 s on 4 vCPUs (AMD EPYC).", "Together these used 7.1 vCPU-minutes."]}}